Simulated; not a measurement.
{"property": "core-level binding energies and their shifts (XPS)", "surface": "fluorinated monoclinic HfO₂(-111), with 18.3 F per nm²", "species": "W(CO)6 (hexacarbonyltungsten), adsorbed whole. 1 of its O is bonded to 1 Hf of the surface. Within the slab 1 Hf–F bond opened.", "structure_from": "r²SCAN+rVV10 in our DFT code relaxed it, after a search with a learned potential. It's the lowest structure found in which the adsorbate stays whole, and its reactions, which may lead lower, weren't searched for. In that functional it lies at -0.72 eV from the clean slab and the free adsorbate.", "series": ["Core levels after adsorption of the metal carbonyls on fluorinated monoclinic HfO₂(-111), with 18.3 F per nm², changing the metal", "Core levels after adsorption of compounds of W on fluorinated monoclinic HfO₂(-111), with 18.3 F per nm², changing the ligands", "Core levels after adsorption of W(CO)6 on fluorinated crystalline oxides, changing the oxide", "Core levels after adsorption of W(CO)6 on monoclinic HfO₂(-111), changing how the surface is ended"], "slab": "The slab was cut from the bulk crystal, with 3 trilayers, of which the lowest is held. Some of the top layer's O were each exchanged for two F, at places that were sought with the learned potential PET-MAD and ranked in r²SCAN+rVV10. That layer is an oxyfluoride, with about a quarter of the F below the surface. Its back has the same ending, which is held too. Here its cell has 48 F, 36 Hf, 54 O, W and 6 C in all, on 1.31 nm², which makes 0.76 of the added species per nm². The clean face is metastable, as a rearranged form of a slab of 132 atoms lies about 2.0 eV lower in r²SCAN+rVV10.", "definition": "A binding energy is the energy that takes one electron out of that atom's core shell, with the other electrons relaxed and the nuclei held, as in the main line of an X-ray photoelectron spectrum (XPS). It counts from the clean face's vacuum level, with the substrate's own lines held where they are on the clean face, as spectra are aligned in practice. A measured spectrum counts from the sample's Fermi level, and so lies several eV lower, so it's the distances between the lines here, the substrate's included, that compare with one. A shift is this line less the other, so that a positive one is a higher binding energy. Its initial-state part is the change in the depth of the shell's Kohn–Sham level without a hole, and its final-state part is the rest, which is negative where the hole is better screened. Satellites, multiplets and vibrations are left out.", "method": "Plane-wave PAW DFT in VASP 6.6.1, in r²SCAN, HSE06 and PBEsol, all on that one structure, with a cutoff of 450 eV, real-space projectors, Gaussian smearing of 0.05 eV, the Γ point, and the Coulomb kernel cut off across the vacuum. The PAW files are F, Hf_sv_GW, O, W_sv_GW and C. Each energy is the difference of two self-consistent total energies, with and without the hole (ΔSCF). The hole is spherical and has no spin, and the rest of the core is frozen. The runs have no spin. The electron leaves the slab. Our own classical correction turns the thin slab, with a hole in every cell, into a thick solid with one hole. It treats the hole as a charge in a layered dielectric (after Komsa and Pasquarello, Phys. Rev. Lett. 110, 095505, 2013), whose permittivity is the slab's own answer to a field in r²SCAN. With a hole the bands' fillings are held, with few or no empty bands, so VASP's warnings of too few bands and of their order are expected. The energy is minimised until a step gains under 3 meV, or for at most 16 steps (twice, if those still gain over 30), in PBEsol from the ground state's orbitals, and then in each other functional from the last one's. That aims at the state which grows out of the ground state, though where the hole pulls an empty level down, electrons can drift into it. Charges are Bader's, from critic2, and count the hole's own. They're only a rough guide to a shift, since a hole makes its atom's basin swell, and the border between two atoms of one element moves easily. So a species' gain of Bader electrons overstates what the hole draws from the slab, most of all where its atom is bonded to the surface. A bond here is a distance within about 0.4 Å of the sum of two covalent radii.", "scale": "The calculation gives only differences, so each functional is made to match one measured line of each element, which no shift depends on: W 4f7/2 at 31.4 eV from the Fermi level in tungsten (as given by the X-Ray Data Booklet), with HSE06 made to match r²SCAN on a smaller cell of it; O 1s at 539.9 eV in H2O gas (as given by Ozaki et al., 2016); C 1s at 290.84 eV in CH4 gas (as given by Wang and Chong, 2025); Hf 4f7/2 at 14.2 eV from the Fermi level in hafnium (as given by the X-Ray Data Booklet), with HSE06 made to match r²SCAN on HfCl4 gas instead; F 1s at 694.31 eV in HF gas (as given by Beach, 1985). ", "known_errors": "Our lab check was on OH, water and small molecules on oxides, half of them on TiO₂. r²SCAN missed 14 measured shifts between two lines of one element in one sample by 0.30 eV on average, or 11% of their mean size (HSE06 by 0.31 eV and PBEsol by 0.29 eV), and by 1.1 at most, and had the right sign in 14 of the 14 of 0.2 eV or more. It missed 4 distances between lines of unlike elements by 0.34 eV on average, or 0.16% (HSE06 by 0.26 eV and PBEsol by 0.53 eV), and by 0.5 at most. That met our own marks. It had no case like this one, with such a species on this sort of substrate, so these values' errors may be larger. A transition metal's own line in a compound is less sure: r²SCAN missed 6 measured shifts of Ti, Cr, Fe and Co between gases by 0.45 eV on average, or 18% (HSE06 by 0.30 eV). The scale of W and Hf is set in a metallic crystal, and carries over to other materials less well. On such scales r²SCAN's binding energies of gases were off from measurements by -0.1 to +0.1 eV for Sn, -1.2 to -0.3 eV for Ti, -1.1 to -0.3 eV for Cr, +0.3 to +0.4 eV for Fe and +0.2 to +0.9 eV for Co (at most 0.3%), and no other element was tested. A distance between such a line and another element's has that error too, and shifts between like compounds should be surer. On the molecules by which we chose the PAW files, r²SCAN's shifts differed on average from those of all-electron PySCF, whose whole core relaxes, by 0.07 eV for W (1%; 4 molecules; 0.03 eV in the final-state part alone), 0.03 eV for O (2%; 8 molecules; 0.05 eV in the final-state part alone), 0.05 eV for C (1%; 10 molecules; 0.03 eV in the final-state part alone), 0.04 eV for Hf (2%; 3 molecules; 0.25 eV in the final-state part alone) and 0.03 eV for F (3%; 8 molecules; 0.01 eV in the final-state part alone). In tests on a few insulators and semiconductors, a line moved by 0.03 eV on average and 0.16 at most with the holes twice as far apart, at the same coverage (21 holes, in PBEsol); by 0.03 eV on average and 0.10 at most with a thicker slab (9 holes, in PBEsol); by 0.01 eV on average and 0.08 at most with a finer k-mesh (15 holes, in PBEsol); by 0.03 eV on average and 0.13 at most with a cutoff of 600 eV and exact projectors (9 holes, in r²SCAN). Between our thin slabs of one compound, the distance of the substrate's own lines from each other varies by up to about 0.4 eV (0.7 in SrTiO₃). No shift of a surface species from a free molecule was checked against measurements, and such a one also has the error of the face's vacuum level. The lines are for this coverage, and include the field of the species in the other cells. In three PBEsol tests outside metals, a quarter of the coverage moved a line by 0.14 to 0.37 eV, or 14 to 27% of the species' change to the vacuum level. A line also depends on its structure: bonds 0.02 Å shorter moved one molecule's Hf 4f by 0.22 eV.", "substrate": {"about": "Its own lines are of a hole on one atom near the clean slab's middle, which is only 5 Å under its outermost atoms, moved by their initial-state shifts to the mean of that element's atoms there.", "binding_energy_eV": {"Hf 4f7/2": {"r²SCAN": 23.8, "HSE06": 23.9, "PBEsol": 23.3}, "O 1s": {"r²SCAN": 537.84, "HSE06": 537.95, "PBEsol": 537.83}}, "standard_deviation_of_those_atoms'_levels_in_r²SCAN_eV": {"Hf": 0.08, "O": 0.21}, "electronic_permittivity_in_the_slab's_middle_in_r²SCAN": 4.4, "change_of_the_vacuum_level_from_the_clean_face's_in_r²SCAN_eV": -0.55}, "lines": [{"line": "W 4f7/2", "atom": "W1", "which_is": "W in W(CO)6, bonded to 6 C", "atoms_like_it_with_itself": 1, "bond_lengths_ang": {"C": [1.99, 2.05, 2.06, 2.06, 2.06, 2.07]}, "height_over_the_clean_face's_outermost_heavy_atom_ang": 2.7, "binding_energy_eV": {"r²SCAN": 37.99, "HSE06": 37.74, "PBEsol": 37.9}, "in_r²SCAN": {"bader_charge_without_and_with_the_hole_e": [1.58, 1.32], "species'_gain_of_bader_electrons_with_the_hole": 0.06, "correction_for_the_hole's_images_already_included_eV": 3.07}}, {"line": "O 1s", "atom": "O2", "which_is": "O in W(CO)6, bonded to C, and to Hf of the surface", "atoms_like_it_with_itself": 1, "bond_lengths_ang": {"C": [1.17], "surface Hf": [2.43]}, "height_over_the_clean_face's_outermost_heavy_atom_ang": 0.2, "binding_energy_eV": {"r²SCAN": 539.7, "HSE06": 539.67, "PBEsol": 539.66}, "shifts": [{"from": "the substrate's own line", "eV": {"r²SCAN": 1.86, "HSE06": 1.72, "PBEsol": 1.83}, "initial-state_part_in_r²SCAN_eV": 1.49, "final-state_part_in_r²SCAN_eV": 0.37}], "in_r²SCAN": {"bader_charge_without_and_with_the_hole_e": [-1.22, -0.75], "species'_gain_of_bader_electrons_with_the_hole": 0.08, "correction_for_the_hole's_images_already_included_eV": 2.98}}, {"line": "C 1s", "atom": "C3", "which_is": "C in W(CO)6, bonded to O and W", "atoms_like_it_with_itself": 6, "bond_lengths_ang": {"O": [1.14], "W": [2.06]}, "height_over_the_clean_face's_outermost_heavy_atom_ang": 1.8, "binding_energy_eV": {"r²SCAN": 293.28, "HSE06": 293.66, "PBEsol": 293.22}, "in_r²SCAN": {"bader_charge_without_and_with_the_hole_e": [0.91, 0.37], "species'_gain_of_bader_electrons_with_the_hole": 0.05, "range_of_the_like_atoms'_initial-state_shifts_from_this_one_eV": [-0.14, 0.44], "correction_for_the_hole's_images_already_included_eV": 3.04}}, {"line": "O 1s", "atom": "O4", "which_is": "O in W(CO)6, bonded to C", "atoms_like_it_with_itself": 5, "bond_lengths_ang": {"C": [1.14]}, "height_over_the_clean_face's_outermost_heavy_atom_ang": 4.4, "binding_energy_eV": {"r²SCAN": 539.61, "HSE06": 539.63, "PBEsol": 539.58}, "shifts": [{"from": "the substrate's own line", "eV": {"r²SCAN": 1.78, "HSE06": 1.68, "PBEsol": 1.75}, "initial-state_part_in_r²SCAN_eV": 1.07, "final-state_part_in_r²SCAN_eV": 0.71}], "in_r²SCAN": {"bader_charge_without_and_with_the_hole_e": [-1.13, -0.67], "species'_gain_of_bader_electrons_with_the_hole": 0.05, "range_of_the_like_atoms'_initial-state_shifts_from_this_one_eV": [-0.14, 0.28], "correction_for_the_hole's_images_already_included_eV": 3.11}}, {"line": "Hf 4f7/2", "atom": "Hf5", "which_is": "surface Hf bonded to 3 O and 4 F, and to O of the species", "atoms_like_it_with_itself": 1, "bond_lengths_ang": {"O": [1.95, 2.02, 2.26], "F": [2.04, 2.06, 2.12, 2.38], "species O": [2.43]}, "height_over_the_clean_face's_outermost_heavy_atom_ang": -2.2, "doubt": "Its energy was slow to settle, probably as electrons drifted into a level that the hole pulls down. So every functional's value may include some or all of that transfer, and a measured line may be split, or lie higher. ", "binding_energy_eV": {"r²SCAN": 24.7, "HSE06": 24.9, "PBEsol": 24.22}, "shifts": [{"from": "the substrate's own line", "eV": {"r²SCAN": 0.9, "HSE06": 1.0, "PBEsol": 0.92}, "initial-state_part_in_r²SCAN_eV": 0.82, "final-state_part_in_r²SCAN_eV": 0.08}], "in_r²SCAN": {"bader_charge_without_and_with_the_hole_e": [2.72, 2.83], "correction_for_the_hole's_images_already_included_eV": 2.68}}, {"line": "F 1s", "atom": "F6", "which_is": "surface F bonded to Hf", "atoms_like_it_with_itself": 1, "bond_lengths_ang": {"Hf": [1.91]}, "height_over_the_clean_face's_outermost_heavy_atom_ang": -0.5, "binding_energy_eV": {"r²SCAN": 691.08, "HSE06": 691.08, "PBEsol": 690.99}, "in_r²SCAN": {"bader_charge_without_and_with_the_hole_e": [-0.68, 0.04], "correction_for_the_hole's_images_already_included_eV": 2.6}}, {"line": "Hf 4f7/2", "atom": "Hf7", "which_is": "surface Hf bonded to 4 F and 4 O", "atoms_like_it_with_itself": 1, "bond_lengths_ang": {"F": [1.89, 2.07, 2.19, 2.23], "O": [2.1, 2.14, 2.27, 2.4]}, "height_over_the_clean_face's_outermost_heavy_atom_ang": -2.2, "doubt": "Its energy was slow to settle, probably as electrons drifted into a level that the hole pulls down. So every functional's value may include some or all of that transfer, and a measured line may be split, or lie higher. ", "binding_energy_eV": {"r²SCAN": 24.79, "HSE06": 24.89, "PBEsol": 24.26}, "shifts": [{"from": "the substrate's own line", "eV": {"r²SCAN": 0.98, "HSE06": 0.99, "PBEsol": 0.96}, "initial-state_part_in_r²SCAN_eV": 0.65, "final-state_part_in_r²SCAN_eV": 0.33}], "in_r²SCAN": {"bader_charge_without_and_with_the_hole_e": [2.73, 2.88], "correction_for_the_hole's_images_already_included_eV": 2.59}}], "agreement_of_the_functionals": {"shifts_whose_sign_they_agree_on": 4, "shifts_whose_sign_they_disagree_on": 0, "their_mean_span": "0.09 eV, or 7% of the shifts' mean size"}, "clean_face's_top_atoms'_binding_energies_in_r²SCAN_eV": ["F bonded to Hf, 0.0 Å deep: 690.96", "Hf bonded to 5 F and 3 O, 1.8 Å deep: 24.59", "O bonded to 3 Hf, 1.9 Å deep: 538.40", "F bonded to 2 Hf, 0.9 Å deep: 692.22", "F bonded to 3 Hf, 1.4 Å deep: 693.89", "Hf bonded to 5 F and 4 O, 2.1 Å deep: 25.17", "Hf bonded to 3 O and 4 F, 2.2 Å deep: 24.73", "Hf bonded to 3 F and 4 O, 2.7 Å deep: 24.60"], "structure": {"about": "In Å, with z along the outward normal. The atoms with lines are numbered, and the rest of the species and the slab's nearest atoms follow.", "cell_ang": [[11.87, 0.0, 0.0], [-4.945, 11.033, 0.0], [0.0, 0.0, 27.0]], "atoms": ["W1 0.00 0.00 0.00", "O2 1.66 0.74 -2.57", "C3 -1.53 -1.03 -0.92", "O4 2.26 1.53 1.65", "Hf5 2.37 0.53 -4.89", "F6 -2.43 4.07 -3.21", "Hf7 -0.10 2.85 -4.95", "C 1.02 -1.77 0.21", "O 1.58 -2.76 0.32", "C 1.02 0.42 -1.66", "C 1.45 0.99 1.05", "O -2.41 -1.62 -1.34", "C -0.97 -0.31 1.81", "O -1.49 -0.45 2.81", "C -1.06 1.75 -0.28", "O -1.64 2.71 -0.44", "F -0.55 1.97 -3.33", "Hf -3.35 4.25 -4.88", "O 1.94 2.43 -4.70", "O 2.31 0.10 -6.86", "F 3.86 0.04 -3.58", "F 1.18 -1.04 -4.29", "F 0.65 4.27 -3.64", "F 4.30 1.01 -5.63", "O 0.26 0.86 -5.64", "F -1.31 4.63 -5.37", "F -2.25 2.27 -5.12", "O -0.48 2.84 -7.18", "F 3.43 -1.57 -5.24", "O 1.14 4.64 -5.94", "F -4.55 2.73 -4.16", "F -1.73 -0.54 -3.85", "O -3.77 6.15 -4.58", "F 4.29 7.49 -3.55", "F -3.20 1.06 -2.67", "F -2.63 8.43 -2.71", "F -1.11 6.83 -3.85", "Hf 2.74 4.27 -4.49", "Hf 5.46 -0.84 -4.80", "Hf -0.64 -1.00 -5.47"]}, "run_times": ["the ground state of a slab in VASP, in PBEsol and then r²SCAN and then HSE06, with its answer to a field (145 atoms): 4,994 s on 16 vCPUs (Intel Xeon).", "a core hole of a slab in VASP, in PBEsol and then r²SCAN and then HSE06, 7 runs (145 atoms): 2,973 to 5,385 s each on 16 vCPUs (AMD EPYC, Intel Xeon)."]}